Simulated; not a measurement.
{"material": "amorphous Hf₆₄Ti₃₆ oxide", "nominal_atomic_percent": {"Hf": 21.33, "O": 66.67, "Ti": 12.0}, "how_its_cells_were_made": "The learned potential PET-MAD-S 1.6 cooled 6 melts of about 100 atoms (starting temperature 4100 to 4300 K) at 90 to 95 K/ps, with its pressure corrected to DFT's, to 45% of their starting temperature, and then to 300 K in a few ps. VASP, in r²SCAN+rVV10 without spin, then relaxed each glass's atoms and volume at 0 K. Springs kept the hot anions from pairing. So fast a quench leaves more disorder than a real glass has, and the composition may really crystallise or unmix.", "cell": "Number 5 of 6. One cell's values scatter about the glass's.", "atoms_in_the_cell": {"Hf": 21, "O": 66, "Ti": 12}, "structure": {"method": "A learned potential's quench, last relaxed in r²SCAN+rVV10 by our DFT code.", "cubic_cell_side_angstrom": 10.491, "positions_angstrom": {"Hf": [[2.14, 5.52, 2.8], [2.19, 8.19, 0.48], [1.13, 0.09, 6.15], [3.32, 9.61, 3.97], [7.79, 5.97, 4.22], [0.64, 0.14, 9.53], [0.11, 5.79, 5.86], [10.4, 8.63, 2.82], [5.42, 0.52, 1.49], [9.66, 5.82, 1.06], [3.33, 2.33, 3.64], [4.09, 3.59, 8.23], [7.25, 3.49, 1.9], [5.79, 0.48, 6.33], [8.81, 1.0, 7.42], [6.29, 9.0, 9.15], [0.5, 2.8, 1.5], [10.14, 2.96, 4.4], [1.16, 3.32, 8.74], [3.64, 0.41, 9.0], [8.9, 8.74, 5.53]], "O": [[4.71, 9.79, 7.66], [0.36, 4.65, 2.45], [10.28, 10.04, 1.37], [4.83, 5.61, 8.62], [10.42, 4.08, 10.35], [9.14, 4.59, 5.07], [2.35, 4.55, 7.41], [3.52, 4.44, 4.06], [5.48, 5.04, 1.16], [7.88, 4.59, 0.1], [2.59, 0.87, 4.97], [5.17, 9.58, 4.92], [8.27, 5.26, 2.37], [2.91, 4.04, 9.88], [3.11, 7.8, 9.21], [9.03, 7.72, 1.36], [1.84, 6.3, 4.66], [5.15, 2.67, 2.22], [1.12, 7.15, 7.32], [3.85, 6.72, 6.42], [0.29, 1.54, 7.94], [7.09, 9.69, 0.7], [6.02, 7.26, 10.45], [8.25, 2.7, 8.66], [8.47, 9.17, 3.51], [6.95, 1.82, 0.6], [0.88, 6.9, 1.59], [2.71, 2.08, 8.15], [7.17, 7.78, 5.07], [9.13, 2.66, 2.42], [4.9, 9.91, 10.27], [7.0, 0.35, 8.39], [3.68, 0.65, 2.65], [4.95, 2.0, 5.04], [2.0, 9.99, 7.97], [3.4, 6.67, 1.63], [10.21, 4.41, 7.63], [0.47, 8.52, 9.78], [9.94, 1.44, 5.64], [9.69, 6.98, 4.3], [5.16, 1.82, 8.0], [2.01, 8.85, 2.65], [1.18, 2.15, 3.29], [8.3, 8.46, 9.19], [5.61, 3.58, 9.68], [1.16, 1.89, 10.37], [7.66, 10.25, 6.06], [7.31, 5.37, 8.26], [6.24, 7.75, 7.6], [9.17, 7.05, 6.81], [1.15, 4.01, 5.27], [0.19, 9.48, 4.7], [4.9, 8.86, 2.36], [9.63, 6.26, 9.48], [2.38, 10.11, 0.06], [4.62, 4.19, 6.38], [6.88, 3.83, 3.82], [9.92, 9.62, 7.26], [6.62, 5.31, 5.75], [6.54, 0.28, 3.11], [2.5, 8.98, 5.75], [2.63, 3.6, 1.89], [9.18, 0.32, 9.61], [6.4, 6.96, 2.96], [7.22, 2.24, 6.32], [4.18, 1.76, 0.07]], "Ti": [[4.15, 3.46, 0.74], [5.23, 7.08, 1.63], [9.84, 7.74, 8.41], [2.98, 5.08, 5.76], [2.72, 8.02, 7.41], [8.83, 4.6, 8.84], [5.65, 6.24, 7.03], [6.69, 2.01, 9.3], [6.55, 9.01, 3.61], [6.18, 3.39, 5.42], [8.79, 9.36, 0.37], [6.22, 5.44, 9.86]]}}, "density": {"method": "The volume that VASP's r²SCAN+rVV10 gave after the learned potential's quench.", "known_error": "It was 4% from the measured density (root mean square) in 45 oxide glasses and dense films.", "g_per_cm3": 7.74}, "thermal_conductivity": {"method": "Calculated by the harmonic theory of Allen and Feldman, in r²SCAN+rVV10 without spin, by our plane-wave PAW DFT code. That relaxed the cell's atoms again at its volume, to 0.003 eV/Å, and found its force constants by perturbation theory, at 500 eV and Γ. They were interpolated to 4×4×4 wavevectors, with the long-ranged forces of the Born charges. A mode's diffusivity sums its couplings to the others by the heat flux, and we gave that sum's delta function a Gaussian's standard deviation of 1.2 meV, which is four spacings of the lower half of the modes. The modes have Bose–Einstein statistics, and the structure is frozen at every temperature. Anharmonicity, the long free paths of sound waves, any electrons' heat and a film's interfaces are left out.", "known_error": "It usually reads low, and it failed its check on films. For about 55 bulk oxide glasses at room temperature, it gave a median 0.8 of the measured value, and 0.65 to 1.1 for eight in ten. About a quarter of those were measured as diffusivities, which we multiplied by our own heat capacities. For 19 oxide and nitride films the median was 0.8 too, but that range was 0.5 to 1.6, and it predicted the changes between one laboratory's films no better than assuming none. In–Zn and In–Ga–Zn oxides read 0.45 to 0.75, and no oxide of Hf or Zr could be checked. Other temperatures are nearly unchecked, and the cold values can be much lower still, as Si₃N₄'s was at 100 K.", "at_300_k_w_per_m_k": 0.869, "along_x_y_and_z_at_300_k_w_per_m_k": [0.908, 0.792, 0.906], "by_temperature_w_per_m_k": {"100 K": 0.379, "150 K": 0.554, "200 K": 0.693, "250 K": 0.795, "300 K": 0.869, "400 K": 0.962, "500 K": 1.01, "600 K": 1.05}}, "dielectric_response": {"method": "Perturbation theory in r²SCAN+rVV10 by our DFT code, on a shifted 2×2×2 mesh, with the ions' part from the harmonic modes at Γ. One soft mode can dominate that part in a cell.", "known_error": "These weren't themselves checked against measurements. In 356 oxide cells both constants were a median 2% above those of a method in VASP, whose static constant erred by about 25% against measured oxides. That one was 1.6 to 1.8 times too high for five of nine films with much La or Zr, and only 0.4 to 0.6 of the four highest measured constants, those of Nb₂O₅, SrTa₂O₆, LaLuO₃ and a bismuth borate.", "electronic_dielectric_constant": 4.86, "static_dielectric_constant": 21.8, "mean_born_charges_e": {"Hf": 5.16, "O": -2.53, "Ti": 4.89}}, "run_times": ["r²SCAN+rVV10 relaxation, perturbation theory with a field and Allen–Feldman sums in our DFT code (99 atoms): 734 s on 16 vCPUs (AMD EPYC)."]}